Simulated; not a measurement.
{"formula": "RhPt5B3", "space_group": "C2/m", "property": "Bader charges", "method": {"name": "r²SCAN, with Bader's analysis of the density", "program": "our DFT code", "known_error": "In our tests on over 100 crystals, our DFT code's and VASP's mean charges of an element differed by 0.01 e in the median, and by about 0.3 e at most, in perchlorates, where our DFT code's match a calculation with all the electrons."}, "notes": ["Sites are numbered by element in the order of the structure's list, and are given only where an element's atoms differ by 0.05 e or more.", "A Bader charge is not an oxidation state: in a salt it's usually smaller, and in an alloy it also counts how the atoms share the space.", "Our own script averages the atoms' charges, and gives any maximum of the density on a bond between two like atoms of a non-metal or metalloid to those atoms.", "Electrons between the atoms, as in an electride, count as an atom's unless the density has a maximum there.", "The values leave out spin–orbit coupling."], "values": {"mean_charges_e": {"Rh": 0.01, "Pt": -0.23, "B": 0.37}, "charges_of_unlike_sites_e": {"B1": 0.33, "B2": 0.32, "B3": 0.37, "B4": 0.42}, "mean_basin_volumes_Å3": {"Rh": 15.3, "Pt": 17.3, "B": 5.5}}, "structure": {"cell": {"a": 9.516, "b": 7.037, "c": 7.702, "beta": 113.47}, "sites": [["Rh", "4i", 0.0991, 0, 0.2976], ["Pt", "4g", 0, 0.2997, 0], ["Pt", "4i", 0.2329, 0, 0.0331], ["Pt", "4i", 0.4365, 0, 0.635], ["Pt", "8j", 0.1676, 0.1998, 0.6655], ["B", "2a", 0, 0, 0], ["B", "2c", 0, 0, 0.5], ["B", "4i", 0.3274, 0, 0.3353], ["B", "4i", 0.3334, 0, 0.8321]], "relaxed_in": "r²SCAN", "starting_structure": "a calculated one from the Alexandria database"}, "ground_state": {"method": "r²SCAN", "program": "our DFT code", "energy_above_hull_meV_per_atom": 67, "magnetic_order": "none"}, "run_times": {"this_property": ["Our DFT code, r²SCAN single point with Bader charges (18 atoms, 378 k-points): 53 s on 16 vCPUs (Intel Xeon)."]}}